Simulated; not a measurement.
{"property": "core-level binding energies and their shifts (XPS)", "surface": "bare Si(100), with buckled dimers (p(2×2))", "species": "PH3 (phosphine), adsorbed whole. Its P is bonded to 1 Si of the surface.", "structure_from": "r²SCAN+rVV10 in our DFT code relaxed it, after a search with a learned potential. It's the lowest structure found in which the adsorbate stays whole, and its reactions, which may lead lower, weren't searched for. In that functional it lies at -1.29 eV from the clean slab and the free adsorbate.", "series": ["Core levels after adsorption of the hydrides of Si, P, S and Cl on bare Si(100), with buckled dimers (p(2×2)), changing the element", "Core levels after adsorption of the hydrides of group 15 on bare Si(100), with buckled dimers (p(2×2)), changing the element", "Core levels after adsorption of the compounds MH3 on bare Si(100), with buckled dimers (p(2×2)), changing the central atom M", "Core levels after adsorption of PH3 on the bare (100) faces of group IV, changing the crystal", "Core levels after adsorption of PH3 on Si(100), changing how the surface is ended"], "slab": "The slab was cut from the bulk crystal, with 7 atomic layers and an H-capped back. The lowest 2 layers and their H are held. Here its cell has 56 Si, 19 H and P in all, on 1.18 nm², which makes 0.85 of the added species per nm². The p(2×2) buckling stands in for the real face's closely related c(4×2).", "definition": "A binding energy is the energy that takes one electron out of that atom's core shell, with the other electrons relaxed and the nuclei held, as in the main line of an X-ray photoelectron spectrum (XPS). It counts from the clean face's vacuum level, with the substrate's own lines held where they are on the clean face, as spectra are aligned in practice. A measured spectrum counts from the sample's Fermi level, and so lies several eV lower, so it's the distances between the lines here, the substrate's included, that compare with one. A shift is this line less the other, so that a positive one is a higher binding energy. Its initial-state part is the change in the depth of the shell's Kohn–Sham level without a hole, and its final-state part is the rest, which is negative where the hole is better screened. Satellites, multiplets and vibrations are left out.", "method": "Plane-wave PAW DFT in VASP 6.6.1, in r²SCAN, HSE06 and PBEsol, all on that one structure, with a cutoff of 450 eV, real-space projectors, Gaussian smearing of 0.05 eV, a shifted 2×2 mesh, and the Coulomb kernel cut off across the vacuum. The PAW files are Si_GW, H and P_GW. Each energy is the difference of two self-consistent total energies, with and without the hole (ΔSCF). The hole is spherical and has no spin, and the rest of the core is frozen. The runs have no spin. The electron leaves the slab. Our own classical correction turns the thin slab, with a hole in every cell, into a thick solid with one hole. It treats the hole as a charge in a layered dielectric (after Komsa and Pasquarello, Phys. Rev. Lett. 110, 095505, 2013), whose permittivity is the slab's own answer to a field in r²SCAN. With a hole the bands' fillings are held, with few or no empty bands, so VASP's warnings of too few bands and of their order are expected. The energy is minimised until a step gains under 3 meV, or for at most 16 steps (twice, if those still gain over 30), in PBEsol from the ground state's orbitals, and then in each other functional from the last one's. That aims at the state which grows out of the ground state, though where the hole pulls an empty level down, electrons can drift into it. HSE06 took one point of that mesh, plus r²SCAN's change from there to the whole mesh. Charges are Bader's, from critic2, and count the hole's own. They're only a rough guide to a shift, since a hole makes its atom's basin swell, and the border between two atoms of one element moves easily. So a species' gain of Bader electrons overstates what the hole draws from the slab, most of all where its atom is bonded to the surface. A bond here is a distance within about 0.4 Å of the sum of two covalent radii.", "scale": "The calculation gives only differences, so each functional is made to match one measured line of each element, which no shift depends on: P 2p3/2 at 137.04 eV in PH3 gas (our estimate from the 136.87 eV of Perry et al., 1974, on a later calibration); Si 2p3/2 at 107.1 eV in SiH4 gas (our estimate from the 107.3 eV that Ozaki et al., 2016 give for Si 2p, which we take for the doublet's centre).", "known_errors": "Our lab check was on bare and ended faces of Si, Ge, diamond and SiC, small organic molecules on Si and Ge, and bare III–V faces. r²SCAN missed 31 measured shifts between two lines of one element in one sample by 0.12 eV on average, or 25% of their mean size (HSE06 by 0.12 eV and PBEsol by 0.14 eV), and by 0.6 at most, and had the right sign in 24 of the 25 of 0.2 eV or more. It missed 6 distances between lines of unlike elements by 0.17 eV on average, or 0.06% (HSE06 by 0.16 eV and PBEsol by 0.24 eV), and by 0.3 at most. In a change of those from one species or surface to another it missed by 0.23 eV, or 25% of the changes' mean size. That met our own marks. It had no case like this one, with such a species on this sort of substrate, so these values' errors may be larger. On the molecules by which we chose the PAW files, r²SCAN's shifts differed on average from those of all-electron PySCF, whose whole core relaxes, by 0.25 eV for P (7%; 6 molecules; 0.10 eV in the final-state part alone) and 0.18 eV for Si (7%; 6 molecules; 0.11 eV in the final-state part alone). In tests on a few insulators and semiconductors, a line moved by 0.03 eV on average and 0.16 at most with the holes twice as far apart, at the same coverage (21 holes, in PBEsol); by 0.03 eV on average and 0.10 at most with a thicker slab (9 holes, in PBEsol); by 0.01 eV on average and 0.08 at most with a finer k-mesh (15 holes, in PBEsol); by 0.03 eV on average and 0.13 at most with a cutoff of 600 eV and exact projectors (9 holes, in r²SCAN). No shift of a surface species from a free molecule was checked against measurements, and such a one also has the error of the face's vacuum level. The lines are for this coverage, and include the field of the species in the other cells. In three PBEsol tests outside metals, a quarter of the coverage moved a line by 0.14 to 0.37 eV, or 14 to 27% of the species' change to the vacuum level. A line also depends on its structure: bonds 0.02 Å shorter moved one molecule's Hf 4f by 0.22 eV.", "substrate": {"about": "Its own lines are of a hole on one atom near the clean slab's middle, which is only 4 Å under its outermost atoms, moved by their initial-state shifts to the mean of that element's atoms there.", "binding_energy_eV": {"Si 2p3/2": {"r²SCAN": 104.24, "HSE06": 104.29, "PBEsol": 104.34}}, "standard_deviation_of_those_atoms'_levels_in_r²SCAN_eV": {"Si": 0.17}, "electronic_permittivity_in_the_slab's_middle_in_r²SCAN": 12.7, "change_of_the_vacuum_level_from_the_clean_face's_in_r²SCAN_eV": -0.78}, "lines": [{"line": "P 2p3/2", "atom": "P1", "which_is": "P in PH3, bonded to 3 H, and to Si of the surface", "atoms_like_it_with_itself": 1, "bond_lengths_ang": {"H": [1.41, 1.41, 1.41], "surface Si": [2.29]}, "height_over_the_clean_face's_outermost_heavy_atom_ang": 1.5, "binding_energy_eV": {"r²SCAN": 136.98, "HSE06": 137.02, "PBEsol": 136.75}, "shifts": [{"from": "free PH3's P bonded to 3 H", "eV": {"r²SCAN": -0.06, "HSE06": -0.02, "PBEsol": -0.29}, "initial-state_part_in_r²SCAN_eV": 2.8, "final-state_part_in_r²SCAN_eV": -2.86}], "in_r²SCAN": {"bader_charge_without_and_with_the_hole_e": [1.28, 0.02], "species'_gain_of_bader_electrons_with_the_hole": 0.47, "correction_for_the_hole's_images_already_included_eV": 2.51}}, {"line": "Si 2p3/2", "atom": "Si2", "which_is": "surface Si bonded to 3 Si, and to P of the species", "atoms_like_it_with_itself": 1, "bond_lengths_ang": {"Si": [2.36, 2.36, 2.43], "species P": [2.29]}, "height_over_the_clean_face's_outermost_heavy_atom_ang": -0.5, "binding_energy_eV": {"r²SCAN": 104.83, "HSE06": 104.9, "PBEsol": 104.9}, "shifts": [{"from": "the substrate's own line", "eV": {"r²SCAN": 0.59, "HSE06": 0.6, "PBEsol": 0.56}, "initial-state_part_in_r²SCAN_eV": 0.46, "final-state_part_in_r²SCAN_eV": 0.13}], "in_r²SCAN": {"bader_charge_without_and_with_the_hole_e": [0.09, -0.83], "correction_for_the_hole's_images_already_included_eV": 2.32}}], "agreement_of_the_functionals": {"shifts_whose_sign_they_agree_on": 1, "shifts_whose_sign_they_disagree_on": 0, "other_shifts_within_0.1_eV_of_zero_in_one_or_more": 1, "their_mean_span": "0.16 eV, or 48% of the shifts' mean size"}, "clean_face's_top_atoms'_binding_energies_in_r²SCAN_eV": ["Si bonded to 3 Si, 0.0 Å deep: 103.74", "Si bonded to 4 Si, 1.5 Å deep: 104.27", "Si bonded to 3 Si, 0.7 Å deep: 104.46"], "structure": {"about": "In Å, with z along the outward normal. The atoms with lines are numbered, and the rest of the species and the slab's nearest atoms follow.", "cell_ang": [[10.872, 0.0, 0.0], [0.0, 10.872, 0.0], [0.0, 0.0, 22.0]], "atoms": ["P1 0.00 0.00 0.00", "Si2 -0.79 0.78 -2.00", "H 1.00 -1.00 -0.11", "H 0.62 0.95 0.84", "H -0.94 -0.60 0.86", "Si -1.70 -1.16 -3.00", "Si 1.15 1.68 -3.00", "Si -2.46 2.45 -1.43", "Si 2.97 -2.99 -1.51", "Si -2.91 0.17 -4.50", "Si -0.19 2.89 -4.50", "Si -4.09 1.54 -2.94", "Si -1.55 4.08 -2.94"]}, "run_times": ["the ground state of a slab in VASP, in PBEsol and then r²SCAN, with its answer to a field (76 atoms): 359 s on 16 vCPUs (AMD EPYC).", "the ground state of a slab in VASP, in PBEsol and then r²SCAN and then HSE06 (76 atoms): 412 s on 16 vCPUs (Intel Xeon).", "a core hole of a slab in VASP, in PBEsol and then r²SCAN, 2 runs (76 atoms): 237 to 296 s each on 16 vCPUs (AMD EPYC).", "a core hole of a slab in VASP, in PBEsol and then r²SCAN and then HSE06, 2 runs (76 atoms): 256 to 339 s each on 16 vCPUs (AMD EPYC)."]}